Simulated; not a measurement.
{"formula": "ScFe4Zn8", "space_group": "I4/mmm", "property": "altermagnetism and spin splitting", "method": {"name": "r²SCAN", "program": "The DFT code and BoltzTraP2 26.3.1", "known_error": "Its classing of a given order agreed with a second analysis for all 137 antiferromagnets in our tests, and r²SCAN overstated the largest splitting by 40% in the one metal that we set against photoemission (Yang et al., arXiv:2405.12575)."}, "notes": ["The remaining notes are on the crystal's structure and ground state.", "r²SCAN puts the magnetic metals Cr, Fe and Co too low in energy beside many of their compounds, so one that has been made can seem unstable, most of all where that element is among its competing phases.", "r²SCAN can give a metal moments that are too large, or that the real one lacks, and can choose the wrong order."], "structure": {"cell": {"a": 8.591, "c": 5.013}, "sites": [["Sc", "2a", 0, 0, 0], ["Fe", "8f", 0.25, 0.25, 0.25], ["Zn", "8i", 0.3368, 0, 0], ["Zn", "8j", 0.2783, 0.5, 0]], "relaxed_in": "r²SCAN", "starting_structure": "a calculated one from the Alexandria database"}, "values": {"is_altermagnet": true, "largest_spin_moment_within_a_sphere_μB": 2.63, "wave_type": "d", "mean_splitting_in_the_top_1_eV_of_filled_states_eV": 0.095, "mean_splitting_in_the_bottom_1_eV_of_empty_states_eV": 0.092, "largest_splitting_in_those_filled_states_eV": 0.57, "largest_spin_polarisation_of_a_current_percent": 8, "is_clearly_below_other_sorts_of_order": null, "best_other_order_less_best_altermagnet_meV_per_magnetic_atom": 12}, "ground_state": {"method": "r²SCAN", "program": "dft", "energy_above_hull_meV_per_atom": 94, "magnetic_order": "antiferromagnetic"}, "notes_on_the_results": {"notes": ["In the calculated order, spins are parallel out to 2.51 Å, and opposed in all of the Fe–Fe pairs at 4.30 Å and in all at 4.97 Å. The real crystal's pattern can be another.", "It is an altermagnet, of d-wave type. No translation or inversion takes one spin's atoms to the other's, but a fourfold rotation does. So the two spins' bands are split, with a sign that changes across two surfaces through Γ. Of the orders that were searched, the best that isn't an altermagnet lies 12 meV per Fe higher. That compares the best order of each sort on the structure and k-points of the search's rougher runs, and so leaves out what each gains by relaxing. An order that alternates from cell to cell is no altermagnet. For each of the 3 distinct ways to double the cell, the one that is most like this order was also run, with no atom moved from this order's own relaxed structure. The lowest of those, which alternates across the (100) planes, lies 14 meV per Fe higher. The energy that is given for the best other order counts the lowest of the doubled cells too.", "The splittings leave out spin–orbit coupling, and are between each band and the same band of the other spin at its k-point. A mean splitting is over a mesh of 1,009 k-points that is skewed to keep off the planes where symmetry allows no splitting. The largest splitting found in the top 1 eV of the filled states is 0.57 eV, between −0.20 and +0.37 eV from the Fermi level, at a point near k = (0.33, 0.33, 0.27). Bands are paired in order of energy, which understates a splitting where they cross. By BoltzTraP2, at 300 K and with one relaxation time for both spins, a current is polarised by up to 8%, one way along [1 1 0] and the other way along [1 −1 0]. Here k is in the reciprocal axes of the conventional cell."]}, "run_times": {"this_property": ["r²SCAN single point with band energies (13 atoms, 500 k-points, bands at 504 k-points, spin-polarised): 68 s on 16 vCPUs (Intel Xeon).", "BoltzTraP2, band interpolation and Boltzmann transport for one spin (13 atoms, 7 bands, 200 irreducible k-points): 2 s on 16 vCPUs (AMD EPYC).", "r²SCAN single point, 4 runs (spin-polarised): from 11 s (13 atoms, 256 k-points) to 89 s (26 atoms, 128 k-points) on 16 vCPUs, summing to 3.0 min.", "Together these used 67 vCPU-minutes."]}}